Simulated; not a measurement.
{"formula": "MgGeO3", "space_group": "R-3", "property": "point defect", "of": {"defect": "Li on Mg's site"}, "method": {"name": "HSE06 supercell at one k-point, with the atoms held where r²SCAN left them after a search in PBEsol, and corrected for its size", "program": "VASP 6.6.1, with our DFT code for the band gap and the permittivities, and pydefect 0.10.1 for the correction", "known_error": "Only two deep acceptors' levels were checked, which were 0.06 and 0.13 eV deeper than measured; it binds localised holes less deeply than our study in r²SCAN, by up to 2 eV in the widest gaps."}, "notes": ["This Li has no valence electron left to give once the defect's charge is −1, so at +1 the further holes are on the host's atoms. Only the nearest neighbours are listed, so longer bonds may be left out.", "The remaining notes are on the crystal's structure and ground state.", "The measured crystal that matches it was made under high pressure, and may be only metastable at normal pressure.", "A real form can lie above another if it is made at high pressure or temperature. DFT can also misrank two forms, as r²SCAN puts rutile above anatase, and hcp Co above bcc.", "The gap in r²SCAN is typically 20 to 30% too narrow, by our tests."], "caution": "Some of these results are doubtful; see the notes after them.", "structure": {"cell": {"a": 4.943, "c": 13.749}, "sites": [["Mg", "6c", 0, 0, 0.1415], ["Ge", "6c", 0, 0, 0.3463], ["O", "18f", 0.0175, 0.3759, 0.9227]], "relaxed_in": "r²SCAN", "starting_structure": "a measured one from the Crystallography Open Database"}, "values": {"host_band_gap_eV": 5.94, "stable_charges": [1, 0, -1], "further_charges_may_be_stable": true, "transition_levels": [{"charges": "+1/0", "above_valence_band_eV": 0.52, "below_conduction_band_eV": 5.42}, {"charges": "0/-1", "above_valence_band_eV": 0.89, "below_conduction_band_eV": 5.05}]}, "ground_state": {"method": "r²SCAN", "program": "our DFT code", "energy_above_hull_meV_per_atom": 9, "magnetic_order": "none"}, "notes_on_the_results": {"notes": ["Charges from +3 to −1 were calculated, in a supercell of 80 atoms whose images lie 9.9 Å apart. There, at one mean-value k-point, away from Γ, VASP relaxed 14 defect structures with PBEsol, and then, with r²SCAN, the best at each charge that the defect held. A relaxation stops, often at its first step in the second functional, once it is predicted to gain under 4 meV more in the first or 8 meV in the second, and that gain is counted. One that runs out of steps may have up to 50 meV left. The size correction (after Kumagai and Oba) uses a static permittivity of 10.2.", "VASP then ran HSE06 on three of the defect's structures and on the perfect cell, with the atoms held. Those are the states that were stable in r²SCAN or might become so, and the hybrid hasn't tested any other charge. The valence-band top is the perfect cell's highest level, moved by r²SCAN's step from its k-point to the true top, and the gap of 5.9 eV is HSE06's by our DFT code.", "As the Fermi level rises through the gap, the defect's charge goes from +1 to 0, then −1. (+1/0) lies 0.52 eV above the valence-band top and 5.42 eV below the conduction-band bottom. (0/−1) lies 0.89 eV above the valence-band top and 5.05 eV below the conduction-band bottom.", "Counting from the valence-band top, the study from r²SCAN's energies, in the same gap, has (0/−1) at 1.50 eV. That study's energy at a charge of 0 isn't plain r²SCAN's, whose self-interaction tends to spread a carrier. The trapped hole's energy is taken from its orbital, as calculated in the same structure without that carrier.", "At a charge of −1, it has 6 O at 1.99 to 2.26 Å, where Mg had 6 O at 2.02 to 2.18 Å. At a charge of 0, with one unpaired electron and 73% of the atoms' spin on one O, it has 4 O at 1.89 to 2.34 Å, where Mg had 6 O at 2.02 to 2.18 Å (of which 2 O are now 2.40 to 2.56 Å away), and lies 0.3 Å off the site. At a charge of +1, it has 6 O at 1.96 to 2.28 Å, where Mg had 6 O at 2.02 to 2.18 Å, and one O atom has moved 0.9 Å off its site, and two O have formed a bond of 1.56 Å.", "At a charge of +1, HSE06 leaves a force of 1.2 eV/Å, net of any in the perfect cell, on an atom, so that state might gain up to some tenths of an eV by relaxing. With self-interaction taken out, the study in r²SCAN traps a hole 1.50 eV from the valence-band top, at a charge of 0. Methods can differ by half an eV or more on such a carrier, even on one structure.", "No starting structure put a second hole into the first one's distortion, so a state with two may lie lower than any here, which would deepen its level or add one.", "In the study in r²SCAN, the last hole at a charge of +1 is bound hardly more deeply, if at all, than one that traps itself in the perfect crystal, which gains 0.81 eV with its self-interaction avoided. So it may belong or pass to the host, and that charge may not be stable. HSE06 often makes so wide a gap too narrow, by a few tenths of an eV or, in the widest, by over 2 eV, so levels may lie further from one edge or both than is given, and one just inside the true gap may be missed.", "The remaining notes are on the crystal's structure and ground state.", "The crystal lies 9 meV per atom above another structure of this formula, a measured one (COD 9000963) in space group C2/c."]}, "run_times": {"this_property": ["Our DFT code, r²SCAN single point (10 atoms, 100 k-points): 6 s on 4 vCPUs (AMD EPYC).", "Our DFT code, HSE06 single point with band energies (10 atoms, 4×4×4 k-mesh, bands at 2 k-points): 13 s on 16 vCPUs (AMD EPYC).", "Our DFT code, r²SCAN single point with band energies (10 atoms, 6×6×6 k-mesh, bands at 4 k-points): 7 s on 4 vCPUs (AMD EPYC).", "Our DFT code, r²SCAN DFPT Γ-point phonons, permittivity and Born charges with their ground state (10 atoms, 100 k-points, further k-points of its own for the field's response): 8 s on 16 vCPUs (AMD EPYC).", "pydefect, finite-size charge corrections, 24 runs: 2 to 3 s each on 4 vCPUs, summing to 67 s.", "Its runs, timed or not, include those on the perfect crystal, and the semilocal search for the defect's structures."]}}